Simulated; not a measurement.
{"formula": "In3PaF8", "space_group": "Pm-3m", "property": "refractive index and optical absorption", "method": {"name": "r²SCAN by independent particles, moved to HSE06's gap, without excitons, local fields, phonons or spin–orbit coupling", "program": "dft", "known_error": "In our tests on 54 crystals with direct gaps over 1.2 eV, it missed the refractive index measured below the gap by 3% on average, while Abbe numbers were about a quarter too high, and absorption near the edge was often only half the measured."}, "notes": ["r²SCAN misplaces the f levels of Pa, so the transitions from or to them are unreliable.", "The onsets share the error of HSE06's gap. In our three tests on gaps that end in an empty f level, HSE06 without spin–orbit coupling lay 0 to 1.1 eV above the measured optical gap.", "The remaining notes are on the crystal's structure and ground state.", "Few compounds of Pa have been made, so a missing competing phase is likelier than usual.", "Where empty 5f levels set the gap, that in r²SCAN can be far narrower than a hybrid functional's, and we haven't tested it against measurement.", "With spin–orbit coupling a gap in r²SCAN is usually too narrow, so it needn't be nearer the real one than the gap without."], "caution": "Some of these results are doubtful; see the notes after them.", "structure": {"cell": {"a": 6.091}, "sites": [["In", "3c", 0, 0.5, 0.5], ["Pa", "1a", 0, 0, 0], ["F", "8g", 0.2105, 0.2105, 0.2105]], "relaxed_in": "r²SCAN", "starting_structure": "a calculated one from the Alexandria database"}, "values": {"refractive_index_at_long_wavelengths": 1.93, "electronic_permittivity": 3.73, "refractive_index_at_589_nm": 2.07, "abbe_number": 7.2, "onset_of_direct_absorption_at_1_per_μm_eV": 3.08, "onset_above_band_gap_eV": 0.16, "onset_of_direct_absorption_at_10_per_μm_eV": 3.19, "direct_absorption_at_589_nm_per_μm": 0, "efficiency_of_an_ideal_solar_cell_0.5_μm_thick_by_direct_absorption_percent": 3.5}, "ground_state": {"method": "r²SCAN", "program": "dft", "energy_above_hull_meV_per_atom": 67, "magnetic_order": "none"}, "notes_on_the_results": {"notes": ["Every transition is moved up by 0.71 eV, which makes the least direct gap 3.06 eV, as in HSE06. The band gap in HSE06 is 2.92 eV, and without phonons nothing is absorbed between the two.", "The transition across r²SCAN's least direct gap, at R, is allowed: its Kane energy 2|p|²/m is 1.30 eV, as a mean over polarisations. That is summed over the 3 transitions within about 0.03 eV of the lowest.", "Up to 10 eV, the mean ε₂, smoothed by 0.1 eV, has peaks of 6.0 at 3.3 eV, 3.3 at 4.9 eV, 4.3 at 5.8 eV and 3.0 at 8.5 eV.", "Sunlight (AM1.5G) offers 2.3 mA/cm² above the band gap of 2.92 eV, of which a film 500 nm thick on a mirror, with no reflection at its front, absorbs 1.4 by direct transitions. With only the radiative loss of a perfect absorber with that gap, a film's efficiency would be 3.5%.", "Spin–orbit coupling, which is left out, narrows the least direct gap by 0.07 eV, and may move the onsets by as much."]}, "run_times": {"this_property": ["HSE06 single point with band energies (12 atoms, 54 k-points, bands at 2 k-points): 69 s on 16 vCPUs (Intel Xeon).", "r²SCAN single point with independent-particle optics (12 atoms, 5×5×5 k-mesh, 111 bands, k·p interpolation between the k-points): 45 s on 4 vCPUs (Intel Xeon).", "r²SCAN single point with independent-particle optics (12 atoms, 5×5×5 k-mesh, 1 k-point for the optics, 32 empty bands): 14 s on 4 vCPUs (Intel Xeon).", "Together these used 22 vCPU-minutes."]}}